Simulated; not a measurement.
{"formula": "BaSr2AsN", "space_group": "P4/mmm", "property": "Seebeck coefficient against doping and temperature", "of": {"carriers": "electrons"}, "method": {"name": "Boltzmann equation at a constant relaxation time, on HSE06's bands with spin–orbit coupling, as our own script fitted them to its levels and r²SCAN's", "program": "The DFT code and BoltzTraP2 26.3.1", "known_error": "In our tests on five undoped semimetals at 300 K, it had the wrong sign in two, and missed the measured coefficients by 8 to 79 μV/K, while it gave another, Fe₂VAl, a false gap of about 1 eV. In later tests with the DFT code on ScAs and WSi₂, whose bands overlap by over 1 eV, it had the right signs, and missed their small coefficients by up to 7 μV/K. In our tests on 16 doped crystals with gaps under 1 eV in r²SCAN, it missed 66 measured coefficients by 20 μV/K in the median, and nine in ten by under 70."}, "notes": ["BoltzTraP2 interpolated the bands from 180 k-points that symmetry leaves distinct, and misses further points near the edges by about 1 meV.", "The undoped values hang on the gap, and the coefficient above all on the assumption that electrons and holes have the same relaxation time. At 300 K they hold only for a perfect crystal, since a real one's defects can outnumber so few carriers.", "Each mass is that of one parabolic band with as many electrons and the same conductivity or Seebeck coefficient. Those are of the electrons alone, and count the undoped crystal's own among them.", "The values without an axis are for grains of all orientations side by side.", "While one sign of carrier conducts, the coefficient depends on how the relaxation time changes with energy, and not on its length. The second set of values has scattering in proportion to the density of states, which in doped crystals missed measurements by more, nearly always falling short, and sometimes had the wrong sign.", "Doping only moves the Fermi level in the static crystal's bands, which is crude at 10²¹ per cm³. Phonon drag and polarons are left out, and whether the crystal can be so doped or so heated isn't calculated."], "caution": "Some of these results are doubtful; see the notes after them.", "structure": {"cell": {"a": 5.103, "c": 5.347}, "sites": [["Ba", "1a", 0, 0, 0], ["Sr", "2e", 0, 0.5, 0.5], ["As", "1c", 0.5, 0.5, 0], ["N", "1b", 0, 0, 0.5]], "relaxed_in": "r²SCAN+rVV10", "starting_structure": "a calculated one from the Alexandria database"}, "values": {"net_doping_per_cm3": [1e+18, 1e+19, 1e+20, 1e+21], "seebeck_coefficient_microvolt_per_K": {"300 K": [-305, -142, -60, null], "600 K": [-417, -248, -112, null], "900 K": [-210, -302, -155, null]}, "seebeck_coefficient_with_scattering_by_density_of_states_microvolt_per_K": {"300 K": [-233, -71, -23, null], "600 K": [-330, -152, -45, null], "900 K": [-268, -210, -75, null]}, "seebeck_coefficient_by_axis_microvolt_per_K": {"a": {"300 K": [-325, -168, -73, null], "600 K": [-462, -286, -130, null], "900 K": [-356, -343, -175, null]}, "c": {"300 K": [-298, -131, -49, null], "600 K": [-396, -228, -96, null], "900 K": [-133, -274, -138, null]}}, "conductivity_over_relaxation_time_1e18_per_ohm_m_s": {"300 K": [0.16, 1.4, 10, null], "600 K": [0.13, 1.2, 9.6, null], "900 K": [0.32, 1.1, 8.9, null]}, "conductivity_over_relaxation_time_by_axis_1e18_per_ohm_m_s": {"a": {"300 K": [0.062, 0.6, 6.8, null], "600 K": [0.065, 0.63, 6.6, null], "900 K": [0.17, 0.66, 6.3, null]}, "c": {"300 K": [0.36, 3.1, 17, null], "600 K": [0.27, 2.4, 16, null], "900 K": [0.63, 2.0, 14, null]}}, "undoped_seebeck_coefficient_microvolt_per_K": {"300 K": -348, "600 K": -182, "900 K": -121}, "undoped_seebeck_coefficient_with_scattering_by_density_of_states_microvolt_per_K": {"300 K": -696, "600 K": -361, "900 K": -250}, "undoped_seebeck_coefficient_by_axis_microvolt_per_K": {"a": {"300 K": -390, "600 K": -332, "900 K": -308}, "c": {"300 K": -335, "600 K": -121, "900 K": -31}}, "undoped_conductivity_over_relaxation_time_1e18_per_ohm_m_s": {"300 K": 8.2e-05, "600 K": 0.029, "900 K": 0.28}, "undoped_conductivity_over_relaxation_time_by_axis_1e18_per_ohm_m_s": {"a": {"300 K": 3.1e-05, "600 K": 0.013, "900 K": 0.14}, "c": {"300 K": 0.00019, "600 K": 0.062, "900 K": 0.57}}, "undoped_carriers_of_each_sign_per_cm3": {"300 K": 340000000000000.0, "600 K": 1.5e+17, "900 K": 1.8e+18}, "fermi_level_above_the_conduction_band_bottom_eV": {"300 K": [-0.02, 0.06, 0.21, null], "600 K": [-0.12, 0.01, 0.2, null], "900 K": [-0.18, -0.06, 0.17, null]}, "conductivity_mass_in_electron_masses": {"300 K": [0.17, 0.2, 0.28, null], "600 K": [0.22, 0.23, 0.29, null], "900 K": [0.26, 0.27, 0.32, null]}, "seebeck_mass_in_electron_masses": {"300 K": [0.23, 0.26, 0.44, null], "600 K": [0.31, 0.33, 0.44, null], "900 K": [0.38, 0.39, 0.46, null]}, "highest_power_factor_over_relaxation_time_1e10_W_per_m_K2_s": {"300 K": 3.9, "600 K": 12, "900 K": 22}, "doping_at_that_power_factor_per_cm3": {"300 K": 7e+19, "600 K": 9e+19, "900 K": 2e+20}, "seebeck_coefficient_at_that_power_factor_microvolt_per_K": {"300 K": -72, "600 K": -115, "900 K": -121}, "with_a_coefficient_of_at_least_100_microvolt_per_K": {"highest_power_factor_over_relaxation_time_1e10_W_per_m_K2_s": {"300 K": 3.4}, "doping_at_that_power_factor_per_cm3": {"300 K": 3e+19}, "seebeck_coefficient_at_that_power_factor_microvolt_per_K": {"300 K": -101}}, "gap_of_these_bands_eV": 0.5}, "ground_state": {"method": "r²SCAN+rVV10", "program": "dft", "energy_above_hull_meV_per_atom": 70, "magnetic_order": "none"}, "notes_on_the_results": {"notes": ["The bands are r²SCAN's, corrected by a fit to HSE06's own levels at 80 k-points. Near the edges the fit misses a point that is left out of it by about 12 meV, on average.", "The bands have a gap of 0.50 eV, against a gap of 0.07 eV in r²SCAN with spin–orbit coupling.", "Within 0.3 eV of their bottom, the conduction bands have minima at Γ (one valley) and at Γ (one valley, 0.11 eV higher).", "If the real crystal has a gap, even HSE06 may leave it too narrow or closed, since the structure was relaxed without one, which can move the bonds that set it.", "The undoped crystal's own electrons and holes change the coefficient by 10 μV/K or more up to 10¹⁸ per cm³ at 600 K and up to 10¹⁹ at 900 K, and the second set's often at heavier doping and lower temperature too. Those values hang on the gap, and on giving electrons and holes the same relaxation time.", "A null Seebeck coefficient at one doping is where the Fermi level would lie over 0.5 eV beyond the gap, which wasn't calculated.", "The highest power factor is sought among the dopings of 10¹⁷ to 10²¹ per cm³ that give the coefficient the carriers' own sign, and leave the Fermi level within 0.5 eV of the gap. At 300 K its coefficient is under 100 μV/K in size, so the carriers' own conduction of heat would leave a poor thermoelectric.", "The remaining notes are on the crystal's structure and ground state.", "The ground state's bands, in r²SCAN+rVV10, touch or overlap only slightly, and that functional can close a real gap."]}, "run_times": {"this_property": ["r²SCAN single point, 2 runs (5 atoms): 5 s (5×5×5 k-mesh) and 11 s (588 k-points) on 4 vCPUs (AMD EPYC).", "r²SCAN single point with band energies, 2 runs (5 atoms, 320 k-points): 8 s (bands at 3 k-points) and 13 s (bands at 165 k-points) on 4 vCPUs (AMD EPYC).", "r²SCAN+SOC single point with band energies, 6 runs (5 atoms, 360 k-points): from 6 s (bands at 32 k-points) to 17 s (bands at 88 k-points) on 16 vCPUs (Intel Xeon), summing to 59 s.", "Gaussian-process model of a hybrid's correction to the bands, 4 runs: 1 to 2 s each on 4 vCPUs (AMD EPYC), summing to 6 s.", "HSE06+SOC single point with band energies, 3 runs (5 atoms, 54 k-points, light settings): from 34 s (bands at 20 k-points) to 74 s (bands at 28 k-points) on 16 vCPUs (Intel Xeon), summing to 2.8 min.", "BoltzTraP2, band interpolation and Boltzmann transport (5 atoms, 10 bands, 180 irreducible k-points): 8 s on 4 vCPUs (AMD EPYC).", "BoltzTraP2, band interpolation and search for valleys (5 atoms, 10 bands, 180 irreducible k-points): 7 s on 4 vCPUs (AMD EPYC).", "Together these used 64 vCPU-minutes."]}}